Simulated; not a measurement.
{"formula": "SrAu2Al2", "space_group": "P4/nmm", "property": "Bader charges", "method": {"name": "r²SCAN, with Bader's analysis of the density", "program": "our DFT code", "known_error": "In our tests on over 100 crystals, our DFT code's and VASP's mean charges of an element differed by 0.01 e in the median, and by about 0.3 e at most, in perchlorates, where our DFT code's match a calculation with all the electrons."}, "notes": ["Sites are numbered by element in the order of the structure's list, and are given only where an element's atoms differ by 0.05 e or more.", "A Bader charge is not an oxidation state: in a salt it's usually smaller, and in an alloy it also counts how the atoms share the space.", "Our own script averages the atoms' charges, and gives any maximum of the density on a bond between two like atoms of a non-metal or metalloid to those atoms.", "Electrons between the atoms, as in an electride, count as an atom's unless the density has a maximum there.", "The values leave out spin–orbit coupling.", "The remaining notes are on the crystal's structure and ground state.", "A real form can lie above another if it is made at high pressure or temperature. DFT can also misrank two forms, as r²SCAN puts rutile above anatase, and hcp Co above bcc."], "caution": "The crystal's structure or ground state is in some doubt; see the notes after the results.", "structure": {"origin_choice": 2, "cell": {"a": 4.495, "c": 10.506}, "sites": [["Sr", "2c", 0.25, 0.25, 0.2491], ["Au", "2a", 0.75, 0.25, 0], ["Au", "2c", 0.25, 0.25, 0.6287], ["Al", "2b", 0.75, 0.25, 0.5], ["Al", "2c", 0.25, 0.25, 0.875]], "relaxed_in": "r²SCAN", "starting_structure": "a calculated one from the Materials Project"}, "values": {"mean_charges_e": {"Sr": 1.41, "Au": -2.25, "Al": 1.54}, "charges_of_unlike_sites_e": {"Au1": -1.73, "Au2": -2.76, "Al1": 1.51, "Al2": 1.57}, "mean_basin_volumes_Å3": {"Sr": 18.6, "Au": 33.6, "Al": 10.2}}, "ground_state": {"method": "r²SCAN", "program": "our DFT code", "energy_above_hull_meV_per_atom": 8, "magnetic_order": "none"}, "notes_on_the_results": {"notes": ["The remaining notes are on the crystal's structure and ground state.", "The crystal lies 8 meV per atom above another structure of this formula, one from OQMD in space group I4/mmm."]}, "run_times": {"this_property": ["Our DFT code, r²SCAN single point with Bader charges (10 atoms, 432 k-points): 22 s on 4 vCPUs (AMD EPYC)."]}}